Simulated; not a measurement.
{"material": "amorphous SiO₂/largely crystalline HfO₂ with an oxide layer of 50% Al and 50% Ra", "family": "dipole layers between amorphous silica and largely crystalline hafnia", "design": {"dopant": "Ra", "codopant": "Al", "share": 50}, "added_cations_1e14_per_cm2": {"Al": 3.63, "Ra": 3.63}, "method": "Learned potentials made this structure. NEP89 quenched the two films, and PET-MAD relaxed them, and then, with every mass set to 25 u, melted the middle of the stack at 5000 K, held it at 3200 K for 4.5 ps, cooled it to 1400 K in 9 ps and then to 100 K, and relaxed it. r²SCAN at 500 eV (PAW, Γ point, dipole correction) then relaxed it for up to 12 steps, towards 0.12 eV/Å. Atoms tagged 0 stayed where the potentials put them, and those tagged 2 moved as one body. The undoped stacks' and crystalline oxides' values were calculated beforehand in the DFT code, with the same PAW files. A threshold shift is the vacuum step of a blank, which is the same stack with a layer of HfO₂, less this stack's.", "check_against_measurements": "This method missed its check: for six elements, differences between mean shifts were 0.32 V off, where 0.25 was allowed and predicting no change gives 0.44. That supports a large change's direction, and not its size. The other quantities are unchecked. Measured with Al alone, in other stacks: +40 mV for each 10¹⁴/cm² (Suarez-Segovia et al., IEEE Electron Device Letters), and +0.12 V for 0.56 nm of its oxide (Zheng et al., IEEE Transactions on Electron Devices, 2022). No measured shift was compared for Ra.", "limits": "There is no silicon channel, gate metal or fixed charge, and the layer was put at the interface by hand. The potentials have no explicit long-range electrostatics. PET-MAD's energies favour large dipoles more than r²SCAN's do, so it probably exaggerates differences between layers. The slab's free faces can set its gap. The melt's height is fixed by an assumed volume for each oxide, which the added thickness mostly repeats.", "note": "This is one small glass. Its step scatters from glass to glass by 0.6 to 1.2 V, depending on the layer, so only the mean of many is a prediction. A state's shares are as the DFT code divides it among the atoms, and another division would give other shares.", "zero_of_the_shifts": "The blank only adds HfO₂ to HfO₂, which should shift nothing, yet its vacuum step lies 0.26 ± 0.05 V from that of the stack with no layer, for an unknown cause. So the zero of these shifts is unsure by about that much, and those from the blank were mostly more negative than the measured ones.", "threshold_shift_of_all_cells_V": {"mean": -0.494, "standard_error": 0.077, "cells": 127, "mean_from_the_stack_with_no_layer": -0.227}, "r2SCAN": {"vacuum_step_hafnia_less_silica_eV": -1.702, "slab_gap_eV": 3.354, "highest_filled_state_shares": {"O": 0.89, "Si": 0.0, "Hf": 0.01, "Al": 0.02, "Ra": 0.09}, "lowest_empty_state_shares": {"O": 0.51, "Si": 0.01, "Hf": 0.16, "Al": 0.02, "Ra": 0.29}, "threshold_shift_V": 0.319, "largest_force_left_eV_per_angstrom": 0.116, "dopants": {"Al": {"effective_coordination_number": 3.91, "oxygen_bond_angstrom": 1.765, "share_of_its_oxygens_on_Si": 0.6, "share_of_its_oxygens_on_Hf": 0.33}, "Ra": {"effective_coordination_number": 5.05, "oxygen_bond_angstrom": 2.746, "share_of_its_oxygens_on_Si": 0.56, "share_of_its_oxygens_on_Hf": 0.5}}, "Si_O_Si_bridges": 42, "oxygens_on_one_Si": 12, "O_O_bonds": 0}, "structure_from_the_learned_potentials": {"cell_angstrom": [10.5, 10.5, 29.0], "elements": "O O O O O O O O Si O Si O O O Si O Si O O Si O Si O O Si Si Si O O O Si O O O Si O Si O O O Si O O O O O O O O Si Si Si Si O Si O O O O Si O O Si O Si O Si O O O Si Si Hf O O Hf Hf O O O O Hf O O O O O Hf O Hf O O O O Hf O O Hf O Hf O Hf O O O O O O Hf O O O O Hf Hf Hf O Hf O O Hf O O O Hf O Hf O O O Hf Hf O O Hf O Hf O O O Hf O Hf O O Al Al O O O Al O Ra O Ra Al O O O Ra O Ra", "tags": "001010101101101100101000000111100101010101101000101000101111001110101011212122221212212111121121211212122211222212112122112122122122112111121211111111111111111111", "positions_angstrom": [[5.346, 7.885, 5.382], [6.791, 5.822, 5.783], [6.153, 0.666, 9.994], [0.037, 2.566, 6.598], [7.244, 6.673, 12.03], [3.437, 4.273, 8.017], [8.602, 3.927, 12.184], [1.665, 0.792, 5.63], [2.558, 8.106, 10.366], [8.372, 2.053, 9.96], [1.586, 2.216, 6.392], [7.229, 5.193, 9.752], [0.058, 10.452, 12.253], [2.336, 8.826, 7.128], [7.691, 0.695, 9.438], [1.762, 3.434, 9.836], [7.77, 0.373, 6.231], [4.191, 5.452, 5.759], [6.143, 2.802, 11.566], [1.474, 7.513, 7.605], [1.789, 1.776, 11.823], [8.383, 5.905, 6.052], [7.542, 0.557, 7.826], [5.347, 9.317, 7.579], [9.937, 8.491, 5.842], [5.214, 8.133, 8.693], [2.143, 9.734, 5.767], [5.036, 5.85, 11.078], [2.469, 10.443, 13.491], [3.965, 8.407, 9.65], [8.993, 10.207, 11.86], [5.153, 6.782, 7.778], [8.458, 3.424, 7.918], [3.14, 4.226, 11.948], [2.932, 2.97, 8.832], [2.068, 9.53, 10.982], [5.375, 6.476, 6.181], [8.28, 1.026, 12.526], [8.534, 5.994, 7.677], [2.695, 6.955, 11.52], [9.028, 3.075, 6.42], [8.678, 8.789, 12.589], [9.745, 4.771, 9.855], [8.937, 9.77, 5.932], [9.79, 6.378, 11.928], [9.098, 7.178, 5.306], [3.725, 9.862, 5.326], [1.899, 6.135, 6.825], [5.276, 10.058, 14.114], [8.52, 4.809, 8.788], [8.644, 7.196, 12.755], [2.922, 4.879, 6.586], [5.168, 9.394, 5.95], [10.449, 7.977, 7.297], [6.34, 10.464, 15.255], [0.84, 8.941, 5.063], [6.425, 7.765, 9.734], [0.608, 4.11, 12.103], [8.566, 10.054, 10.279], [1.867, 3.339, 11.435], [6.382, 10.398, 5.517], [2.355, 1.893, 7.779], [3.71, 5.792, 12.049], [4.189, 2.403, 9.664], [5.191, 1.737, 10.762], [8.192, 1.866, 5.723], [1.65, 0.155, 12.093], [2.261, 3.598, 5.794], [1.612, 7.442, 9.219], [8.988, 4.465, 5.568], [9.784, 4.819, 11.478], [6.497, 6.381, 10.59], [3.846, 2.398, 23.512], [3.935, 2.714, 17.897], [2.556, 4.151, 23.882], [5.268, 7.613, 18.653], [1.18, 4.15, 22.412], [0.058, 9.4, 22.115], [7.838, 5.893, 21.921], [7.832, 9.395, 21.92], [1.439, 4.111, 20.09], [3.842, 9.398, 23.512], [6.918, 8.739, 18.042], [5.311, 5.899, 22.114], [4.996, 7.648, 23.933], [6.641, 5.986, 18.337], [2.584, 9.398, 21.929], [5.416, 4.304, 18.476], [5.405, 0.167, 16.603], [0.321, 4.102, 18.293], [8.191, 4.374, 15.525], [7.802, 7.647, 23.873], [3.793, 8.788, 18.03], [1.503, 5.981, 18.203], [1.179, 7.651, 22.414], [9.134, 7.856, 19.81], [2.551, 0.648, 23.883], [2.794, 9.349, 19.784], [1.392, 7.56, 20.251], [3.848, 5.898, 23.51], [9.103, 0.629, 20.168], [6.431, 4.15, 22.407], [5.3, 4.25, 16.326], [10.243, 7.651, 23.937], [4.998, 4.149, 23.934], [2.554, 7.651, 23.885], [9.309, 7.322, 16.853], [0.136, 4.736, 16.348], [9.091, 9.398, 23.504], [2.588, 5.902, 21.928], [0.06, 2.4, 22.116], [5.307, 9.4, 22.117], [1.359, 2.19, 18.094], [9.092, 2.399, 23.505], [5.316, 2.227, 16.416], [0.021, 0.725, 18.807], [4.994, 0.649, 23.936], [2.9, 2.325, 19.666], [7.801, 0.651, 23.869], [10.241, 0.649, 23.933], [0.164, 7.494, 18.585], [9.148, 9.976, 17.86], [7.804, 4.152, 23.882], [6.624, 7.733, 20.31], [6.424, 0.65, 22.404], [7.834, 2.407, 21.921], [7.85, 9.508, 19.767], [0.063, 5.901, 22.12], [10.245, 4.148, 23.935], [1.36, 0.66, 20.291], [1.177, 0.65, 22.412], [9.092, 5.897, 23.507], [6.616, 0.606, 20.222], [4.002, 1.948, 14.849], [6.426, 7.65, 22.403], [3.779, 0.561, 19.673], [2.821, 5.862, 19.83], [3.963, 7.603, 20.219], [9.4, 2.608, 18.58], [2.586, 2.396, 21.93], [7.912, 6.089, 19.864], [5.308, 2.4, 22.116], [7.726, 2.247, 19.757], [6.923, 4.171, 20.19], [4.051, 5.97, 13.603], [8.249, 8.8, 16.862], [9.18, 5.776, 15.769], [4.319, 0.994, 11.854], [9.574, 5.482, 19.006], [4.12, 5.958, 18.17], [7.859, 2.457, 11.544], [6.841, 1.56, 15.117], [2.815, 10.21, 16.218], [7.627, 9.511, 15.42], [2.838, 5.016, 15.658], [4.112, 0.737, 13.515], [1.144, 9.376, 18.357], [6.593, 2.604, 18.114], [8.725, 6.692, 14.279], [9.358, 2.222, 14.991], [4.043, 4.132, 20.011], [6.379, 4.637, 13.794]]}, "structure_after_r2SCAN": {"cell_angstrom": [10.5, 10.5, 29.0], "elements": "O O O O O O O O Si O Si O O O Si O Si O O Si O Si O O Si Si Si O O O Si O O O Si O Si O O O Si O O O O O O O O Si Si Si Si O Si O O O O Si O O Si O Si O Si O O O Si Si Hf O O Hf Hf O O O O Hf O O O O O Hf O Hf O O O O Hf O O Hf O Hf O Hf O O O O O O Hf O O O O Hf Hf Hf O Hf O O Hf O O O Hf O Hf O O O Hf Hf O O Hf O Hf O O O Hf O Hf O O Al Al O O O Al O Ra O Ra Al O O O Ra O Ra", "tags": "001010101101101100101000000111100101010101101000101000101111001110101011212122221212212111121121211212122211222212112122112122122122112111121211111111111111111111", "positions_angstrom": [[5.346, 7.885, 5.382], [6.791, 5.822, 5.783], [6.093, 0.585, 9.947], [0.037, 2.566, 6.598], [7.17, 6.579, 12.027], [3.437, 4.273, 8.017], [8.539, 3.812, 12.188], [1.665, 0.792, 5.63], [2.53, 8.086, 10.318], [8.343, 1.958, 9.967], [1.586, 2.216, 6.392], [7.201, 5.171, 9.729], [-0.058, 10.395, 12.14], [2.336, 8.826, 7.128], [7.642, 0.618, 9.432], [1.728, 3.421, 9.801], [7.77, 0.373, 6.231], [4.191, 5.452, 5.759], [6.086, 2.678, 11.556], [1.474, 7.513, 7.605], [1.725, 1.713, 11.747], [8.383, 5.905, 6.052], [7.542, 0.557, 7.826], [5.347, 9.317, 7.579], [9.937, 8.491, 5.842], [5.214, 8.133, 8.693], [2.143, 9.734, 5.767], [4.968, 5.788, 11.079], [2.288, 10.283, 13.368], [3.936, 8.404, 9.613], [8.883, 10.082, 11.831], [5.153, 6.782, 7.778], [8.458, 3.424, 7.918], [3.076, 4.188, 11.911], [2.932, 2.97, 8.832], [1.966, 9.513, 10.837], [5.375, 6.476, 6.181], [8.152, 0.888, 12.5], [8.534, 5.994, 7.677], [2.646, 6.953, 11.477], [9.028, 3.075, 6.42], [8.638, 8.668, 12.604], [9.715, 4.712, 9.873], [8.937, 9.77, 5.932], [9.731, 6.276, 11.94], [9.098, 7.178, 5.306], [3.725, 9.862, 5.326], [1.899, 6.135, 6.825], [5.033, 9.774, 13.966], [8.52, 4.809, 8.788], [8.56, 7.064, 12.757], [2.922, 4.879, 6.586], [5.168, 9.394, 5.95], [10.449, 7.977, 7.297], [6.043, 10.113, 15.164], [0.84, 8.941, 5.063], [6.382, 7.732, 9.764], [0.553, 4.019, 12.095], [8.465, 9.933, 10.253], [1.816, 3.289, 11.398], [6.382, 10.398, 5.517], [2.355, 1.893, 7.779], [3.616, 5.77, 12.03], [4.171, 2.38, 9.66], [5.13, 1.636, 10.74], [8.192, 1.866, 5.723], [1.528, 0.093, 11.973], [2.261, 3.598, 5.794], [1.592, 7.381, 9.2], [8.988, 4.465, 5.568], [9.717, 4.716, 11.499], [6.429, 6.323, 10.587], [3.416, 2.007, 23.411], [3.58, 2.31, 17.802], [2.127, 3.76, 23.781], [4.853, 7.238, 18.558], [0.75, 3.759, 22.311], [-0.372, 9.01, 22.015], [7.408, 5.502, 21.821], [7.402, 9.004, 21.82], [1.031, 3.724, 19.987], [3.412, 9.007, 23.412], [6.527, 8.326, 17.941], [4.881, 5.508, 22.013], [4.566, 7.257, 23.832], [6.25, 5.611, 18.257], [2.154, 9.008, 21.829], [5.041, 3.922, 18.392], [5.06, -0.206, 16.481], [-0.062, 3.735, 18.183], [7.849, 4.18, 15.526], [7.372, 7.256, 23.773], [3.408, 8.441, 17.939], [1.117, 5.616, 18.121], [0.749, 7.26, 22.313], [8.722, 7.47, 19.733], [2.121, 0.258, 23.783], [2.389, 8.973, 19.668], [0.988, 7.179, 20.181], [3.418, 5.507, 23.409], [8.711, 0.24, 20.093], [6.001, 3.759, 22.306], [4.999, 3.885, 16.294], [9.813, 7.26, 23.836], [4.568, 3.758, 23.834], [2.124, 7.26, 23.784], [8.987, 6.989, 16.814], [-0.164, 4.374, 16.236], [8.661, 9.007, 23.404], [2.158, 5.511, 21.828], [-0.37, 2.01, 22.015], [4.877, 9.01, 22.016], [0.973, 1.802, 17.972], [8.663, 2.009, 23.405], [5.023, 1.868, 16.32], [-0.381, 0.351, 18.719], [4.564, 0.259, 23.836], [2.507, 1.943, 19.529], [7.371, 0.26, 23.769], [9.811, 0.258, 23.833], [-0.22, 7.122, 18.528], [8.71, 9.607, 17.816], [7.374, 3.761, 23.782], [6.204, 7.354, 20.217], [5.994, 0.259, 22.304], [7.404, 2.017, 21.821], [7.444, 9.128, 19.663], [-0.367, 5.51, 22.02], [9.815, 3.757, 23.835], [0.946, 0.28, 20.193], [0.747, 0.259, 22.311], [8.662, 5.506, 23.407], [6.217, 0.221, 20.126], [3.744, 1.717, 14.734], [5.997, 7.259, 22.303], [3.374, 0.183, 19.624], [2.423, 5.476, 19.728], [3.551, 7.224, 20.129], [9.023, 2.232, 18.506], [2.156, 2.005, 21.829], [7.517, 5.714, 19.764], [4.878, 2.01, 22.016], [7.345, 1.865, 19.669], [6.519, 3.788, 20.112], [3.869, 5.942, 13.595], [7.871, 8.422, 16.79], [8.934, 5.488, 15.709], [4.23, 0.864, 11.786], [9.178, 5.089, 18.914], [3.731, 5.572, 18.09], [7.799, 2.354, 11.535], [6.582, 1.197, 15.096], [2.474, 9.91, 16.083], [7.282, 9.1, 15.33], [2.587, 4.682, 15.53], [3.933, 0.516, 13.415], [0.739, 8.992, 18.257], [6.228, 2.217, 18.057], [8.63, 6.486, 14.251], [9.017, 2.039, 14.984], [3.63, 3.741, 19.919], [6.114, 4.493, 13.727]]}, "run_times": ["melt and quench of 2 cells with the learned potential PET-MAD, 64 runs (162 atoms): 1,942 to 4,843 s each on 4 vCPUs (AMD EPYC, Intel Xeon).", "r²SCAN relaxation, 128 runs (162 atoms): 213 to 3,487 s each on 16 vCPUs (AMD EPYC, Intel Xeon).", "HSE06 single point, 4 runs (162 atoms): 489 to 642 s each on 16 vCPUs (AMD EPYC)."]}